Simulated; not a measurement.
{"formula": "SiO2", "space_group": "P3_221", "property": "point defect", "of": {"defect": "Mg on Si's site"}, "method": {"name": "r²SCAN supercell at one k-point, searched from several starting structures in PBEsol, corrected for its size, and set against HSE06's band edges", "program": "VASP 6.6.1, with our DFT code for the band edges and the permittivity, and pydefect 0.10.1 for the correction", "known_error": "This sort of defect wasn't checked systematically, but donors' levels deeper than 0.1 eV were 0.4 eV from measured ones on average, and anion vacancies' 0.6 eV; formation energies were 0.5 eV off for Schottky and Frenkel pairs, nearly all in halides, and a like calculation of neutral oxygen vacancies was 0.8 eV off."}, "notes": ["Charges from +2 to −2 were calculated, in a supercell of 72 atoms whose images lie 9.8 Å apart. There, at one mean-value k-point, away from Γ, VASP relaxed 24 defect structures with PBEsol, and then, with r²SCAN, the best at each charge that the defect held. A relaxation stops, often at its first step in the second functional, once it is predicted to gain under 4 meV more in the first or 8 meV in the second, and that gain is counted. One that runs out of steps may have up to 50 meV left. The size correction (after Kumagai and Oba) uses a static permittivity of 4.4 to 4.6 by axis.", "Only the nearest neighbours are listed, so longer bonds may be left out.", "The remaining notes are on the crystal's structure and ground state.", "The gap in r²SCAN is typically 20 to 30% too narrow, by our tests."], "caution": "Some of these results are doubtful; see the notes after them.", "structure": {"cell": {"a": 4.923, "c": 5.418}, "sites": [["Si", "3a", 0.4693, 0, "2/3"], ["O", "6c", 0.1448, 0.7315, 0.5483]], "relaxed_in": "r²SCAN", "starting_structure": "a measured one from the Crystallography Open Database"}, "values": {"stable_charges": null, "transition_levels": null, "formation_energy_with_fermi_level_at_valence_band_top_eV": null, "formation_energy_with_fermi_level_in_mid_gap_eV": null}, "ground_state": {"method": "r²SCAN", "program": "our DFT code", "energy_above_hull_meV_per_atom": 0, "magnetic_order": "none"}, "notes_on_the_results": {"notes": ["The band edges are HSE06's, by our DFT code, 7.8 eV apart. Aligned by the mean electrostatic potential, HSE06's valence-band top lies 0.88 eV below r²SCAN's, and its conduction-band bottom 0.30 eV above r²SCAN's, whose gap is 6.60 eV with the supercell's settings. Unless it is said below, a deep level stays put while those edges move, so its depth changes by that edge's shift.", "The defect's levels aren't settled, since at a charge of +2 and 0 the whole cell rearranged. Started from the same rearrangement, the perfect supercell gains nothing that matters in PBEsol, so the rearrangement is the defect's own, and reaches too far for this cell.", "The study goes on without counting those runs of the defect, so none of the numbers below is settled. That leaves no calculated state at a charge of 0, though one there may be stable. It may lie far lower, so any formation energy below may be far too high, and any charge beyond those that were calculated is a guess. As the Fermi level rises through the gap, the defect's charge goes from 0 to −1, then −2. (0/−1) isn't settled: at a charge of 0, a state that holds its hole may be missing. (−1/−2) lies 4.13 eV above the valence-band top and 3.65 eV below the conduction-band bottom: its hole traps itself on a single O (one with 1 Mg and 1 Si neighbours). That comes from the closed shell's own orbital, counted from the band edge, which avoids the self-interaction that spreads such a carrier. This level moves with that edge, so HSE06's shift is no part of its depth. It isn't known whether the defect can turn positive.", "At a charge of −2, it has 4 O at 1.90 Å, where Si had 4 O at 1.61 Å. At a charge of −1 the defect has the trapped hole. 86% of its orbital is on one O. The O's bond to Si, of 1.56 Å, lengthens by 0.10 Å, and its bond to Mg, of 1.90 Å, lengthens by 0.13 Å.", "Formation energy, not settled: 2.99 eV with the Fermi level in mid-gap (6.63 eV or less at the valence-band top and −4.55 eV at the conduction-band bottom), under the conditions of growth that favour the defect most, with chemical potentials, counted from the elements at 0 K, of −5.18 eV for Mg and −6.86 eV for Si, in equilibrium with O₂ gas at 1000 K and 1 bar and solid MgSiO₃ from the Materials Project. Where the energy is below zero, the defect would form until it had moved the Fermi level.", "At a charge of −1 the defect can capture an electron from the conduction-band bottom, which frees 3.65 eV. Its luminescence isn't settled, since its levels aren't, so these numbers are only for information. The atoms then move, by 1.9 amu^½ Å in mass-weighted distance, and give 1.39 eV to phonons, so the emission peaks at 2.26 eV. Of that relaxation, 0.41 eV is the correction for the cell's size, mostly for the ions' polarisation beyond it. The motion and its forces are only those within the cell. By the forces that set off that motion, the phonons' mean energy is 90 meV, and so the Huang–Rhys factor is 15. That makes the band 0.83 eV wide at half its height in the cold, and 0.86 eV at 300 K. The two states' parabolas cross 0.92 eV up, which is the classical barrier to capture without light. Any error in HSE06's gap passes into these energies.", "At a charge of +2 and 0 at least one starting structure didn't settle, or rearranged the whole cell, and is left out.", "These further numbers aren't settled. States at a charge of +2 and +1 aren't counted, since this method can't put a further, loosely held hole on the same footing as the trapped first one. A state at a charge of +2 isn't counted, since the whole cell rearranged. If they are counted, then by r²SCAN's own states, at +2, +1, −1 and −2, without the trapped one, (+2/+1) lies 0.08 eV above the valence-band top, (+1/−1) lies 1.58 eV above the valence-band top and the uncounted state at a charge of +2 misses being stable by 0.21 eV.", "No functional gave this defect settled charges or levels, so there are none to compare."]}, "run_times": {"this_property": ["Our DFT code, r²SCAN single point (9 atoms, 5×5×5 k-mesh): 3 s on 4 vCPUs (AMD EPYC).", "Our DFT code, HSE06 single point with band energies (9 atoms, 4×4×4 k-mesh, bands at 3 k-points): 11 s on 16 vCPUs (AMD EPYC).", "Our DFT code, r²SCAN single point with band energies (9 atoms, 180 k-points, bands at 4 k-points): 4 s on 4 vCPUs (AMD EPYC).", "Our DFT code, r²SCAN DFPT Γ-point phonons, permittivity and Born charges with their ground state (9 atoms, 5×5×5 k-mesh, further k-points of its own for the field's response): 11 s on 16 vCPUs (AMD EPYC).", "pydefect, finite-size charge corrections, 28 runs: 2 to 4 s each on 4 vCPUs, summing to 64 s.", "Its runs, timed or not, include those on the perfect crystal, and any on an element, but not those behind its hull of competing phases."]}}